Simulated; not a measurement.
{"series": "The residual resistivity of TaC (rock salt) with B on sites of C", "what_changes": "their number", "about": "These values are gathered from the members' own records, and the series may have further members that aren't given here. A pair of members is compared in the methods that have both. The methods disagree on it if two put it in opposite orders, each by more than any stated margin, and it's otherwise too close to tell if one is within that margin. Signs are counted likewise. A percentage is null where the mean size is within the margin. Agreement between methods doesn't show that they're right.", "quantities": [{"quantity": "the residual resistivity, in µΩ·cm", "methods_and_checks": ["The Kubo–Greenwood formula on plane-wave DFT in VASP, with our own extrapolation from an added scattering rate η to none, in three random supercells of about 200 sites, with their atoms at rest after relaxations by a learned potential and then PBEsol. The cells' scatter leaves a value unsure by several per cent or more, in all the methods alike, so close members' order is unsure. We didn't calculate whether a crystal would hold so much disorder. We compared about 680 of our results with about 3 defects for each 100 sites, in PBEsol, with the dilute limit by another method and program, which they needn't match exactly. In hosts with ample carriers, about 530 defects with no spin gave a median of 0.99 times that limit, with four fifths between 0.78 and 1.22 times, and all between 0.3 and 2.5. Another 70 weak scatterers, whose limit is under 5 µΩ·cm, gave 0.8 to 2.3 times, and 34 that were run with spin 0.2 to 1.9. In semimetals and other hosts with few carriers, 46 gave 0.1 to 3.3 times. That leaves out the cases that we call unresolved and ten whose guests lay in another place, and no larger amount was compared. The functionals share these errors, so their spread is no bound on them. This method narrowly passed its lab check on crystals. r²SCAN (or PBEsol, for three with moments) was off by a factor of 1.32 on average, where our limit for passing is 1.35, against the measured residual resistivities of 21 crystals with 2 to 26% of vacancies or solutes. It gave 0.6 to 1.3 times the measured value, but 3.5 times for one nitride whose perfect crystal is unstable. It put in the right order all ten pairs that differ only in amount, and whose measured values differ by over 20%. None had interstitials or exchanged atoms, and none was of NiAl, TiN, Ru, Mo, Rh or Ir."], "members": [{"member": "2.9 for each 100 of all its sites, which is 6% of its C sites", "note": "In r²SCAN, PBEsol and LDA a higher range of η moves the value by over 20%. Spin–orbit coupling, which these values lack, could matter for so weak a scatterer, as the cells have 5d atoms. We haven't sized it here, but in our other runs it raised some such defects' resistivities in other hosts by half or more.", "r²SCAN": 1.8, "PBEsol": 2.0, "LDA": 2.1}, {"member": "12.0 for each 100 of all its sites, which is 24% of its C sites", "note": "Spin–orbit coupling, which these values lack, could matter for so weak a scatterer, as the cells have 5d atoms. We haven't sized it here, but in our other runs it raised some such defects' resistivities in other hosts by half or more.", "r²SCAN": 8.1, "PBEsol": 9.1, "LDA": 9.2}], "agreement": {"margin": 2.0, "all methods": {"on_each_member's_sign": {"agree": 1, "disagree": 0, "too_close_to_tell": 1}, "on_each_pair's_order": {"agree": 1, "disagree": 0}}, "PBEsol against r²SCAN": {"on_each_member's_sign": {"agree": 1, "disagree": 0, "too_close_to_tell": 1}, "on_each_pair's_order": {"agree": 1, "disagree": 0}, "mean_difference": 0.6, "mean_absolute_difference_as_percent_of_the_mean_size": 12.1, "mean_absolute_difference_in_changes_between_members_as_percent_of_their_mean_size": 12.7}, "LDA against r²SCAN": {"on_each_member's_sign": {"agree": 1, "disagree": 0, "too_close_to_tell": 1}, "on_each_pair's_order": {"agree": 1, "disagree": 0}, "mean_difference": 0.7, "mean_absolute_difference_as_percent_of_the_mean_size": 14.1, "mean_absolute_difference_in_changes_between_members_as_percent_of_their_mean_size": 12.7}}}]}